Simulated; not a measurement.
{"material": "ScRuSi", "space_group": "Pnma (62)", "method": "Plane-wave PAW DFT in our DFT code, on a perfect, fully ordered crystal, which may really be disordered, or stable only at another pressure or temperature. The main method, r²SCAN, relaxed it at 0 K within its space group, and searched its primitive cell for a lower electronic or magnetic state. Its Fermi surface is in r²SCAN, PBEsol, LAK (the meta-GGA of Lebeda, Aschebrock and Kümmel), HSE06 and r²SCAN with spin–orbit coupling, all from that structure and any moments, with no further search. Spin–orbit coupling is left out unless it's named. The interpolated bands were cut into sheets at a row of energies, for a thermal mean at 295 K, and Chambers's formula was summed over the electrons' semiclassical orbits on them, without magnetic breakdown. Except in any section on phonons, the scattering isn't calculated. Every state is assumed to have either the same mean free path λ or the same relaxation time, whose size then cancels from the weak-field Hall coefficient. In r²SCAN, PBEsol, LAK, HSE06 and r²SCAN with spin–orbit coupling the sheets are the program's coarser ones, since the run with the usual ones failed. The Hall tensors for assumed scattering in r²SCAN, PBEsol, LAK, HSE06 and r²SCAN with spin–orbit coupling, at 295 K, and any bands' parts of them, come instead from further runs, in which our own code summed the weak-field limit of Chambers's formula over the sheets' triangles, with no orbits. Those sheets were cut at the usual accuracy, though in PBEsol, LAK, HSE06 and r²SCAN with spin–orbit coupling without the program's optional refinement.", "definitions": "The Hall tensor R is that of E = (R B) × J, and is negative for electrons. Its mean is a third of its trace. The Hall density is 1/|eR|, from that mean, and counts the carriers only for a single round pocket. ρλ is the resistivity times an equal path, and its mean is that of the mean conductivity. The Hall mobility is the size of the mean R over the mean resistivity, so in an anisotropic metal it mixes directions. It's left out where the anisotropy is extreme, or puts it above the mobility for every choice of axes. The ballistic conductance is per area of the named plane. x lies along a, y in the plane of a and b, and z at right angles to both.", "tests": "Our tests, as shares of a Hall tensor's largest component (or of 0.5e-10 m³/C, if that is more), for assumed scattering: in the main method, finer meshes and sheets moved about 4,000 metals' tensors at 0 K by a median 0.3%, about one in 100 by over 10%, and the worst by 56%. Our own sum over the triangles stands in for the orbits where the usual sheets failed, where ρλ differs over tenfold between directions, or where the tensors at 0 and 295 K lie very far apart. In PBEsol, VASP with BoltzTraP2 repeated 131 cells of up to 8 atoms within a median 2.5% for equal paths and 5% for equal times, though a tenth were over about 20% off, and the worst 73%. The finer settings moved the mean transverse magnetoresistance at 100 T nm by a median 0.3% of itself and up to 20%, where it's over 0.001%. HSE06's k-mesh is twice as coarse as the others', and neither it nor the phonons' meshes were tested.", "lab_check": "Our Hall coefficients missed their lab check, which was fixed beforehand for equal paths. In 15 nonmagnetic compounds at room temperature, two of them silicides and none an aluminide, the main method's differed from the measured ones by a median 59%, with one sign wrong, and 5 of 14 elements' signs were wrong too. For equal times the compounds' differed by 57%, with no sign wrong. With the phonons' own scattering they differed by 39%, with no sign wrong, in the 14 that gave a value. Most of the measurements are of films or were read off figures, and three doubtful ones were left out. Other studies of three of our worst misses, which we looked for only afterwards, differ from those used by up to tenfold and lie nearer to ours, so these figures may overstate our errors up to twofold.", "series": ["Crystals in Pnma with 4 Ru, 4 Si and 4 X in the primitive cell: Hall coefficients", "Crystals in Pnma with 4 Sc, 4 Si and 4 X in the primitive cell: Hall coefficients"], "doubts": ["Some of these results are doubtful; see the notes after them."], "with_the_phonons'_scattering": "Its phonons weren't calculated, so its stability is unchecked too.", "Hall_coefficient_at_295_K_for_assumed_scattering_1e-10_m3_C": {"r²SCAN": {"equal_mean_free_paths": {"field along a": 3.25, "field along b": 4.02, "field along c": 4.55, "mean": 3.94}, "equal_relaxation_times": {"field along a": 1.32, "field along b": 2.3, "field along c": 3.86, "mean": 2.5}}, "PBEsol": {"equal_mean_free_paths": {"field along a": 3.31, "field along b": 3.8, "field along c": 4.75, "mean": 3.95}, "equal_relaxation_times": {"field along a": 1.35, "field along b": 2.06, "field along c": 4.2, "mean": 2.54}}, "LAK": {"equal_mean_free_paths": {"field along a": 3.03, "field along b": 4.1, "field along c": 4.75, "mean": 3.96}, "equal_relaxation_times": {"field along a": 1.09, "field along b": 2.06, "field along c": 3.56, "mean": 2.24}}, "HSE06": {"equal_mean_free_paths": {"field along a": 2.64, "field along b": 6.17, "field along c": 4.62, "mean": 4.47}, "equal_relaxation_times": {"field along a": 0.449, "field along b": 4.31, "field along c": 3.05, "mean": 2.6}}, "r²SCAN with spin–orbit coupling": {"equal_mean_free_paths": {"field along a": 3.32, "field along b": 4.21, "field along c": 4.64, "mean": 4.06}, "equal_relaxation_times": {"field along a": 1.45, "field along b": 2.48, "field along c": 4.17, "mean": 2.7}}}, "its_mean_for_equal_paths": {"sign": "All 5 methods with a value have it positive, though they share that assumption.", "range_across_methods_1e-10_m3_C": 0.53, "as_percent_of_their_mean_size": 13.0}, "from_that_mean": {"r²SCAN": {"sign": "as of holes", "Hall_density_1e22_per_cm3": 1.58, "Hall_density_per_atom": 0.253, "Hall_mobility_for_each_nm_of_path_cm2_V_s": 2.9}, "PBEsol": {"sign": "as of holes", "Hall_density_1e22_per_cm3": 1.58, "Hall_density_per_atom": 0.252, "Hall_mobility_for_each_nm_of_path_cm2_V_s": 2.89}, "LAK": {"sign": "as of holes", "Hall_density_1e22_per_cm3": 1.58, "Hall_density_per_atom": 0.251, "Hall_mobility_for_each_nm_of_path_cm2_V_s": 2.89}, "HSE06": {"sign": "as of holes", "Hall_density_1e22_per_cm3": 1.39, "Hall_density_per_atom": 0.222, "Hall_mobility_for_each_nm_of_path_cm2_V_s": 3.2}, "r²SCAN with spin–orbit coupling": {"sign": "as of holes", "Hall_density_1e22_per_cm3": 1.54, "Hall_density_per_atom": 0.245, "Hall_mobility_for_each_nm_of_path_cm2_V_s": 2.9}}, "by_band_in_r²SCAN_for_equal_paths": {"about": "The bands near the Fermi level, upwards in energy, but for those with next to no part. Two that a screw axis sticks together on a face of the zone count as one.", "bands": [{"percent_of_the_conductivity": 0.3, "part_of_the_mean_Hall_coefficient_1e-10_m3_C": 0.184}, {"percent_of_the_conductivity": 65.2, "part_of_the_mean_Hall_coefficient_1e-10_m3_C": 4.25}, {"percent_of_the_conductivity": 34.4, "part_of_the_mean_Hall_coefficient_1e-10_m3_C": -0.497}]}, "magnetoresistance": {"about": "The rise of the resistivity in a field, in % and to no finer than 0.001, for equal paths. It depends only on the field times the path. A mean is over fields and currents along x, y and z. These values have no lab check.", "transverse_mean": {"r²SCAN": {"100 T nm": 1.4, "1000 T nm": 41.0}, "PBEsol": {"100 T nm": 1.4, "1000 T nm": 42.0}, "LAK": {"100 T nm": 1.4, "1000 T nm": 41.0}, "HSE06": {"100 T nm": 1.4, "1000 T nm": 40.0}, "r²SCAN with spin–orbit coupling": {"100 T nm": 1.7, "1000 T nm": 48.0}}, "longitudinal_mean": {"r²SCAN": {"100 T nm": 0.81, "1000 T nm": 19.0}, "PBEsol": {"100 T nm": 0.81, "1000 T nm": 19.0}, "LAK": {"100 T nm": 0.77, "1000 T nm": 18.0}, "HSE06": {"100 T nm": 0.75, "1000 T nm": 16.0}, "r²SCAN with spin–orbit coupling": {"100 T nm": 0.64, "1000 T nm": 16.0}}, "in_r²SCAN_at_100_T_nm": {"field along x": {"current along x": 1.3, "current along y": 1.2, "current along z": 2.9}, "field along y": {"current along x": 1.4, "current along y": 0.47, "current along z": 1.8}, "field along z": {"current along x": 0.88, "current along y": 0.49, "current along z": 0.63}}}, "Fermi_surface": {"r²SCAN": {"rho_lambda_1e-16_ohm_m2": {"along a": 24.1, "along b": 9.78, "along c": 13.0, "mean": 13.6}, "mean_speed_1e5_m_s": 2.94, "ballistic_conductance_1e15_S_m2": {"(001)": 0.543, "(100)": 0.389, "(010)": 0.668, "(110)": 0.601, "(101)": 0.483, "(011)": 0.656, "(111)": 0.607}}, "PBEsol": {"rho_lambda_1e-16_ohm_m2": {"along a": 23.1, "along b": 9.97, "along c": 13.2, "mean": 13.7}, "mean_speed_1e5_m_s": 2.79, "ballistic_conductance_1e15_S_m2": {"(001)": 0.538, "(100)": 0.395, "(010)": 0.661, "(110)": 0.597, "(101)": 0.482, "(011)": 0.645, "(111)": 0.599}}, "LAK": {"rho_lambda_1e-16_ohm_m2": {"along a": 23.8, "along b": 10.0, "along c": 12.9, "mean": 13.7}, "mean_speed_1e5_m_s": 3.0, "ballistic_conductance_1e15_S_m2": {"(001)": 0.544, "(100)": 0.392, "(010)": 0.654, "(110)": 0.592, "(101)": 0.483, "(011)": 0.648, "(111)": 0.6}}, "HSE06": {"rho_lambda_1e-16_ohm_m2": {"along a": 25.5, "along b": 10.1, "along c": 13.1, "mean": 14.0}, "mean_speed_1e5_m_s": 3.49, "ballistic_conductance_1e15_S_m2": {"(001)": 0.529, "(100)": 0.373, "(010)": 0.639, "(110)": 0.578, "(101)": 0.467, "(011)": 0.64, "(111)": 0.59}}, "r²SCAN with spin–orbit coupling": {"rho_lambda_1e-16_ohm_m2": {"along a": 25.0, "along b": 9.86, "along c": 13.7, "mean": 14.0}, "mean_speed_1e5_m_s": 2.86, "ballistic_conductance_1e15_S_m2": {"(001)": 0.514, "(100)": 0.371, "(010)": 0.657, "(110)": 0.59, "(101)": 0.465, "(011)": 0.642, "(111)": 0.594}}}, "at_0_K": {"Hall_coefficient_1e-10_m3_C": {"r²SCAN": {"equal_mean_free_paths": {"field along a": 3.77, "field along b": 3.85, "field along c": 5.1, "mean": 4.24}, "equal_relaxation_times": {"field along a": 1.18, "field along b": 2.16, "field along c": 4.01, "mean": 2.45}}}, "largest_change_of_a_component_with_finer_meshes_and_sheets_in_r²SCAN": {"equal_mean_free_paths": {"1e-10_m3_C": 0.013, "percent_of_the_largest_component": 0.3}, "equal_relaxation_times": {"1e-10_m3_C": 0.008, "percent_of_the_largest_component": 0.2}}}, "copper_calculated_likewise": {"Hall_coefficient_at_295_K_1e-10_m3_C": {"with_the_phonons'_scattering": {"r²SCAN": -0.399, "PBEsol": -0.389, "RPBE": -0.477}, "equal_mean_free_paths": {"r²SCAN": -0.357, "PBEsol": -0.358, "LAK": -0.35, "HSE06": -0.375}, "equal_relaxation_times": {"r²SCAN": -0.452, "PBEsol": -0.453, "LAK": -0.444, "HSE06": -0.472}}, "transverse_magnetoresistance_at_100_T_nm_percent": {"r²SCAN": 0.027, "PBEsol": 0.027, "LAK": 0.027, "HSE06": 0.028}}, "structure_in_r²SCAN": {"conventional_cell": {"lengths_A": [6.6492, 4.1573, 6.9241], "angles_deg": [90.0, 90.0, 90.0]}, "primitive_vectors_A": [[6.6492, 0.0, 0.0], [0.0, 4.1573, 0.0], [0.0, 0.0, 6.9241]], "fractional_sites": [["Sc", 0.0081, 0.25, 0.1876], ["Sc", 0.4919, 0.75, 0.6876], ["Sc", 0.9919, 0.75, 0.8124], ["Sc", 0.5081, 0.25, 0.3124], ["Ru", 0.3435, 0.25, 0.9385], ["Ru", 0.1565, 0.75, 0.4385], ["Ru", 0.6565, 0.75, 0.0615], ["Ru", 0.8435, 0.25, 0.5615], ["Si", 0.2037, 0.25, 0.6109], ["Si", 0.2963, 0.75, 0.1109], ["Si", 0.7963, 0.75, 0.3891], ["Si", 0.7037, 0.25, 0.8891]]}, "notes_on_the_results": {"doubts": ["In HSE06 the program warned of a possible lower state, with a gap or unpaired spins, though true metals can get that warning too. None was searched for.", "In r²SCAN its ρλ differs 2.5-fold between directions, so a polycrystal's Hall coefficient can lie far from this mean."]}, "run_times": ["r²SCAN relaxation of the crystal, with a search for lower electronic states, in our DFT code (12 atoms): 309 s on 32 vCPUs (Intel Xeon).", "r²SCAN Fermi sheets at 295 K, with their orbits in a magnetic field, in our DFT code, in which at least one calculation stopped for want of memory: 255 s on 16 vCPUs (Intel Xeon).", "r²SCAN Fermi sheets at 295 K, with their orbits in a magnetic field, in our DFT code (12 atoms): 62 s on 16 vCPUs (AMD EPYC).", "r²SCAN Fermi sheets at 0 K, with their orbits in a magnetic field, in our DFT code, 2 runs (12 atoms): 25 to 113 s each on 16 vCPUs (AMD EPYC, Intel Xeon).", "PBEsol Fermi sheets at 295 K, with their orbits in a magnetic field, in our DFT code, in which at least one calculation stopped for want of memory: 85 s on 16 vCPUs (AMD EPYC).", "PBEsol Fermi sheets at 295 K, with their orbits in a magnetic field, in our DFT code (12 atoms): 54 s on 16 vCPUs (Intel Xeon).", "LAK Fermi sheets at 295 K, with their orbits in a magnetic field, in our DFT code, in which at least one calculation stopped for want of memory: 74 s on 16 vCPUs (AMD EPYC).", "LAK Fermi sheets at 295 K, with their orbits in a magnetic field, in our DFT code (12 atoms): 57 s on 16 vCPUs (AMD EPYC).", "HSE06 Fermi sheets at 295 K, with their orbits in a magnetic field, in our DFT code, in which at least one calculation stopped for want of memory: 100 s on 16 vCPUs (AMD EPYC 9R45).", "HSE06 Fermi sheets at 295 K, with their orbits in a magnetic field, in our DFT code (12 atoms): 61 s on 16 vCPUs (AMD EPYC).", "r²SCAN with spin–orbit coupling Fermi sheets at 295 K, with their orbits in a magnetic field, in our DFT code, in which at least one calculation stopped for want of memory: 300 s on 16 vCPUs (Intel Xeon).", "r²SCAN with spin–orbit coupling Fermi sheets at 295 K, with their orbits in a magnetic field, in our DFT code (12 atoms): 204 s on 16 vCPUs (Intel Xeon).", "r²SCAN Fermi sheets at 295 K, for the sum over their triangles, in our DFT code (12 atoms): 255 s on 16 vCPUs (Intel Xeon).", "PBEsol Fermi sheets at 295 K, for the sum over their triangles, in our DFT code (12 atoms): 159 s on 16 vCPUs (Intel Xeon).", "LAK Fermi sheets at 295 K, for the sum over their triangles, in our DFT code, in which at least one calculation stopped for want of memory: 112 s on 16 vCPUs (AMD EPYC).", "LAK Fermi sheets at 295 K, for the sum over their triangles, in our DFT code (12 atoms): 129 s on 32 vCPUs (AMD EPYC).", "HSE06 Fermi sheets at 295 K, for the sum over their triangles, in our DFT code (12 atoms): 197 s on 16 vCPUs (AMD EPYC).", "r²SCAN with spin–orbit coupling Fermi sheets at 295 K, for the sum over their triangles, in our DFT code (12 atoms): 602 s on 16 vCPUs (Intel Xeon)."]}